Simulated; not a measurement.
{"formula": "KLiBeF4", "space_group": "P6_3", "property": "second-order optical susceptibility", "method": {"name": "r²SCAN perturbation theory to third order, for the electrons at low frequency with the ions held", "program": "The DFT code, with our own scripts for the figures over directions", "known_error": "In our tests on 17 crystals with gaps over 1.5 eV in r²SCAN, a main entry was typically 15% from the one measured with infrared light and at worst 3 times it, in NaNO₂, and small entries were far rougher."}, "notes": ["The response has local fields but no excitons, and keeps r²SCAN's own gap, which is about 7.8 eV on its k-mesh, though a mesh can miss the band edges.", "d is half of χ⁽²⁾, in Voigt's notation with x along a and z along c. Symmetry, and Kleinman's at low frequency, gives the entries that aren't listed, and all change sign in the inverted crystal.", "A powder's d is Kurtz and Perry's root mean square over orientations, which ignores phase matching. The largest d is a size, without its sign.", "Miller's ratio is the powder's d over the cube of the mean linear susceptibility.", "The remaining notes are on the crystal's structure and ground state.", "The gap of a halide in r²SCAN is typically 25 to 35% too narrow, by our tests."], "values": {"powder_d_pm_per_V": 0.1, "largest_d_with_pump_and_harmonic_polarised_alike_pm_per_V": 0.17, "light_polarised_for_that_d": "along c", "d_pm_per_V": {"d33": 0.17, "d31": -0.1}, "refractive_indices_for_light_polarised": {"across c": 1.338, "along c": 1.342}, "miller_ratio_pm_per_V": 0.206}, "structure": {"cell": {"a": 5.016, "c": 8.602}, "sites": [["K", "2a", 0, 0, 0], ["Li", "2b", "1/3", "2/3", 0.1949], ["Be", "2b", "1/3", "2/3", 0.8028], ["F", "2b", "1/3", "2/3", 0.9832], ["F", "6c", 0.0395, 0.6654, 0.7472]], "relaxed_in": "r²SCAN", "starting_structure": "a calculated one from the Materials Project"}, "ground_state": {"method": "r²SCAN", "program": "dft", "energy_above_hull_meV_per_atom": 0, "magnetic_order": "none"}, "run_times": {"this_property": ["r²SCAN DFPT Raman tensors and χ⁽²⁾ with their ground state (14 atoms, 18 k-points, 48-point k-mesh for the density and further k-points of its own for the field's response): 20 s on 16 vCPUs (AMD EPYC)."]}}